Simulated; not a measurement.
{"formula": "Pd3Pt", "space_group": "I4/mmm", "property": "optical response and colour of a metal", "method": {"name": "r²SCAN", "program": "dft", "known_error": "In our tests on 21 metals, its reflectance near 633 nm missed the measured one by 4 percentage points in the median, but by 19 to 28 in copper, TiN and AuAl₂, and in an earlier test by 38 in VN."}, "notes": ["The spectrum is that of independent particles, without local fields or spin–orbit coupling. The free electrons' damping isn't calculated, but taken as 0.1 eV. The transitions between bands are smeared by 0.1 eV, and their lifetimes, which would smooth peaks and dips, are left out.", "A reflectance is a flat surface's at normal incidence, and the colour is that of its mirror reflection in daylight. They and ε are means over polarisations. The film is free-standing and has that mean ε, and the sunlight is AM1.5G. The sphere is far smaller than the wavelength, and a value for a range is a mean over photon energy.", "These are the figures of the magnetic order that is given, and can change much with that order. The plasma energy and colour can be far off if the moments are false.", "The lowest plasmon is taken as the first energy at which ε₁ rises through zero with an ε₂ under 2, or under 5 if that zero is sharp.", "The remaining notes are on the crystal's structure and ground state.", "The magnetic orders were compared without spin–orbit coupling, which is strong on Pt, and can change which is lowest."], "caution": "The crystal's structure or ground state is in some doubt; see the notes after the results.", "structure": {"cell": {"a": 3.916, "c": 7.842}, "sites": [["Pd", "2a", 0, 0, 0], ["Pd", "4d", 0, 0.5, 0.25], ["Pt", "2b", 0, 0, 0.5]], "relaxed_in": "r²SCAN", "starting_structure": "a calculated one from the Alexandria database"}, "values": {"unscreened_plasma_energy_of_free_electrons_eV": 6.4, "least_unscreened_plasma_energy_over_polarisations_eV": 5.94, "polarisation_of_plasmon_and_onset": "across c", "lowest_plasmon_eV": null, "interband_onset_eV": null, "reflectance_percent": {"450 nm": 68, "550 nm": 72, "633 nm": 75, "650 nm": 76}, "permittivity_at_633_nm": {"ε1": -20, "ε2": 20}, "interband_ε2": {"0.5 eV": 102, "0.75 eV": 60, "1 eV": 44, "1.25 eV": 36, "1.5 eV": 31, "2 eV": 18, "3 eV": 11, "5 eV": 4.4}, "plasmonic_quality_−ε1/ε2_at_633_nm": 1.0, "colour_CIELAB": {"L*": 88, "a*": 1, "b*": 3, "C*": 4}, "sunlight_absorbed_by_an_opaque_piece_percent": 23, "daylight_through_a_10_nm_film_percent": 21, "width_of_hyperbolic_range_eV": 0.0, "absorption_of_a_small_sphere_in_water_um2_per_um3": {"400 to 700 nm": 13, "700 to 1350 nm": 2.6}, "mean_interband_ε2_from_800_to_2500_nm": 49}, "ground_state": {"method": "r²SCAN", "program": "dft", "energy_above_hull_meV_per_atom": 4, "magnetic_order": "ferromagnetic"}, "notes_on_the_results": {"notes": ["The free electrons' plasma energy is 6.40 eV (6.6 across c and 5.9 along c). The plasmon is given for light polarised across c, where the crystal conducts best. That polarisation's ε₁ first rises through zero at 7.63 eV, but with an ε₂ of 2.2 that is too damped to count as a plasmon. With such a loss a zero counts only if its width is under a fifth of its energy, and this one's width is 6.33 eV. That polarisation has no plasmon up to 24 eV.", "For light polarised across c, the ε₂ of the transitions between bands is already over 1 at 0.3 eV, the lowest energy that is looked at, so no onset is given.", "The absorption of a small sphere of it in water has no strong, clear peak between 0.5 and 5 eV, but rises to 117 μm² per μm³ by 5 eV. The sphere's plasmon needs ε₁ near −3.5 and a small ε₂.", "The remaining notes are on the crystal's structure and ground state.", "DFT often gives a metal weak moments that the real one lacks, so this one's may not be real."]}, "run_times": {"this_property": ["r²SCAN single point with independent-particle optics (4 atoms, 3,456 k-points, 78 bands, k·p interpolation between the k-points, spin-polarised): 6.3 min on 4 vCPUs (Intel Xeon)."]}}